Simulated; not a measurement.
{"material": "amorphous SiO₂/largely crystalline HfO₂ with an oxide layer of 75% B and 25% Tm", "family": "dipole layers between amorphous silica and largely crystalline hafnia", "design": {"dopant": "Tm", "codopant": "B", "share": 75}, "added_cations_1e14_per_cm2": {"B": 5.44, "Tm": 1.81}, "method": "Learned potentials made this structure. NEP89 quenched the two films, and PET-MAD relaxed them, and then, with every mass set to 25 u, melted the middle of the stack at 5000 K, held it at 3200 K for 4.5 ps, cooled it to 1400 K in 9 ps and then to 100 K, and relaxed it. r²SCAN in our DFT code at 500 eV (PAW, Γ point, dipole correction) then relaxed it for up to 12 steps, towards 0.12 eV/Å. Atoms tagged 0 stayed where the potentials put them, and those tagged 2 moved as one body. The undoped stacks' and crystalline oxides' values were calculated beforehand in our DFT code, with the same PAW files. A threshold shift is the vacuum step of a blank, which is the same stack with a layer of HfO₂, less this stack's. The learned potential is poor for open 4f shells, so it melted Lu in place of Tm, and only the DFT relaxation tells the two apart. There Tm is trivalent, with its 4f electrons held in the core, so their levels are left out of the gap.", "check_against_measurements": "This method missed its check: for six elements, differences between mean shifts were 0.32 V off, where 0.25 was allowed and predicting no change gives 0.44. That supports a large change's direction, and not its size. The other quantities are unchecked. No measured shift was compared for B. No measured shift was compared for Tm.", "limits": "There is no silicon channel, gate metal or fixed charge, and the layer was put at the interface by hand. The potentials have no explicit long-range electrostatics. PET-MAD's energies favour large dipoles more than r²SCAN's do, so it probably exaggerates differences between layers. The slab's free faces can set its gap. The melt's height is fixed by an assumed volume for each oxide, which the added thickness mostly repeats.", "note": "This is one small glass. Its step scatters from glass to glass by 0.6 to 1.2 V, depending on the layer, so only the mean of many is a prediction. A state's shares are as our DFT code divides it among the atoms, and another division would give other shares.", "caution": "Some of these results are doubtful; see the notes after them.", "zero_of_the_shifts": "The blank only adds HfO₂ to HfO₂, which should shift nothing, yet its vacuum step lies 0.26 ± 0.05 V from that of the stack with no layer, for an unknown cause. So the zero of these shifts is unsure by about that much, and those from the blank were mostly more negative than the measured ones. This layer's mean shift is negative from the blank and positive from the stack with no layer, so the calculation doesn't show which way it moves a threshold.", "threshold_shift_of_all_cells_V": {"mean": -0.228, "standard_error": 0.086, "cells": 127, "mean_from_the_stack_with_no_layer": 0.036}, "r2SCAN": {"vacuum_step_hafnia_less_silica_eV": -0.171, "slab_gap_eV": 4.108, "highest_filled_state_shares": {"O": 0.95, "Si": 0.0, "Hf": 0.05, "Tm": 0.0, "B": 0.0}, "lowest_empty_state_shares": {"O": 0.39, "Si": 0.0, "Hf": 0.6, "Tm": 0.0, "B": 0.0}, "threshold_shift_V": -1.756, "largest_force_left_eV_per_angstrom": 0.091, "dopants": {"B": {"effective_coordination_number": 3.1, "oxygen_bond_angstrom": 1.387, "share_of_its_oxygens_on_Si": 0.25, "share_of_its_oxygens_on_Hf": 0.5}, "Tm": {"effective_coordination_number": 5.45, "oxygen_bond_angstrom": 2.23, "share_of_its_oxygens_on_Si": 0.25, "share_of_its_oxygens_on_Hf": 0.75}}, "Si_O_Si_bridges": 43, "oxygens_on_one_Si": 10, "O_O_bonds": 0}, "structure_from_the_learned_potentials": {"cell_angstrom": [10.5, 10.5, 29.0], "elements": "O O O O Si O O Si Si Si O O Si O O O O Si Si O O O O O Si Si O Si O O O O O Si Si Si O Si Si Si Si O O O O O O Si O O O O O O O O O O Si Si Si O O Si O O Si O O O Si O O O O O Hf O O Hf O O O O Hf O O O O O O O Hf O Hf O Hf O O Hf O O Hf Hf Hf Hf O Hf Hf O O Hf O O Hf O O O O O O Hf Hf O Hf O O O O O Hf Hf Hf O O Hf O Hf O O Hf O O O Tm O O Tm O B O O O O B O B B O O O B O B", "tags": "10110100000110001001000101100101011111111000110110010101111011101001000121111222212212211111221112221112111221121212212121112112121222221221122211111111111111111111", "positions_angstrom": [[4.088, 6.988, 12.08], [8.428, 9.501, 7.507], [1.244, 2.394, 9.684], [3.074, 5.184, 13.117], [6.46, 1.243, 6.031], [5.645, 1.426, 16.284], [7.334, 5.438, 5.748], [0.918, 10.482, 6.545], [5.293, 10.36, 8.276], [8.407, 6.592, 6.206], [3.147, 2.494, 6.114], [0.471, 7.87, 9.931], [6.768, 7.929, 10.956], [2.041, 4.934, 6.084], [6.105, 4.55, 7.998], [6.341, 0.931, 7.623], [5.273, 0.105, 9.859], [0.314, 2.493, 8.358], [7.405, 8.448, 8.203], [2.346, 9.58, 10.202], [0.814, 1.424, 7.268], [8.409, 8.034, 5.376], [5.873, 8.886, 7.814], [4.74, 5.189, 10.235], [0.693, 5.272, 6.952], [5.44, 10.209, 12.602], [5.582, 1.3, 12.059], [3.574, 0.929, 6.159], [9.287, 2.164, 8.751], [5.116, 2.73, 9.795], [3.861, 0.274, 7.635], [3.927, 9.843, 12.244], [2.281, 0.068, 5.647], [0.925, 9.34, 9.393], [1.386, 9.519, 14.436], [1.549, 5.045, 12.493], [7.208, 6.47, 11.53], [1.434, 6.572, 9.71], [8.63, 2.528, 10.22], [7.568, 4.887, 11.871], [2.404, 9.952, 11.782], [7.872, 6.982, 7.698], [10.147, 10.115, 5.597], [5.003, 0.852, 5.361], [6.493, 9.086, 12.091], [2.974, 7.045, 9.643], [0.218, 3.897, 7.617], [5.857, 1.494, 10.461], [1.768, 0.994, 11.882], [9.927, 5.966, 6.181], [1.153, 6.205, 8.18], [5.419, 7.72, 10.089], [7.592, 0.254, 5.371], [1.517, 9.097, 12.837], [3.555, 4.084, 8.125], [7.431, 1.478, 10.312], [8.776, 6.736, 16.851], [8.037, 4.021, 10.528], [0.599, 1.395, 10.81], [6.264, 4.364, 6.366], [4.266, 6.71, 10.5], [0.049, 0.04, 10.053], [1.377, 5.446, 10.901], [4.898, 4.13, 9.038], [9.761, 2.136, 11.348], [6.743, 2.852, 5.916], [3.355, 4.049, 6.499], [8.955, 5.026, 12.704], [0.94, 9.397, 7.749], [4.732, 4.597, 5.811], [8.635, 9.6, 5.898], [7.736, 8.522, 9.804], [4.585, 9.46, 21.824], [5.408, 8.249, 16.037], [7.001, 6.047, 15.467], [5.885, 3.397, 19.272], [3.253, 4.153, 16.452], [7.354, 0.714, 23.583], [2.056, 9.458, 21.618], [0.814, 2.461, 23.206], [7.353, 7.716, 23.595], [9.844, 4.172, 17.649], [7.353, 4.209, 23.59], [4.91, 4.214, 23.632], [4.62, 9.979, 15.796], [4.91, 7.708, 23.635], [4.589, 2.463, 21.819], [5.891, 8.19, 19.048], [8.788, 0.6, 19.948], [8.762, 4.289, 20.031], [3.395, 4.355, 20.052], [7.467, 2.409, 15.143], [6.059, 2.461, 23.212], [9.832, 9.46, 21.826], [1.497, 2.342, 14.459], [2.077, 5.555, 15.718], [5.429, 1.682, 18.364], [4.912, 0.713, 23.635], [7.305, 5.969, 21.634], [6.057, 9.46, 23.215], [4.165, 5.523, 17.978], [8.631, 7.686, 19.905], [9.026, 5.883, 18.922], [0.808, 5.961, 23.208], [2.421, 2.608, 19.446], [7.713, 9.498, 19.511], [4.216, 10.315, 17.72], [3.47, 7.711, 22.103], [6.053, 5.962, 23.215], [7.797, 9.227, 17.549], [9.425, 5.739, 14.926], [8.718, 7.712, 22.117], [3.471, 7.662, 20.002], [7.303, 9.462, 21.63], [5.429, 5.223, 19.496], [4.588, 5.963, 21.816], [10.166, 4.215, 23.637], [7.452, 1.934, 17.577], [2.107, 7.714, 23.581], [5.999, 0.216, 19.606], [9.834, 5.964, 21.822], [2.369, 6.216, 19.076], [4.345, 9.447, 19.472], [3.397, 2.649, 14.828], [3.474, 4.212, 22.1], [0.583, 8.406, 15.266], [0.631, 2.34, 18.558], [2.06, 2.463, 21.618], [3.421, 0.86, 19.938], [2.107, 4.208, 23.575], [0.862, 6.887, 16.483], [3.475, 0.711, 22.101], [8.721, 4.213, 22.115], [10.167, 0.712, 23.635], [9.836, 2.465, 21.823], [0.812, 9.458, 23.207], [0.399, 6.513, 18.594], [8.724, 0.712, 22.112], [2.107, 0.709, 23.571], [2.362, 7.508, 17.536], [6.747, 7.619, 17.289], [2.057, 5.967, 21.622], [10.164, 7.709, 23.639], [7.309, 2.467, 21.628], [5.67, 2.634, 14.066], [5.206, 4.414, 15.523], [1.149, 3.539, 12.909], [8.998, 2.493, 18.996], [6.455, 4.089, 12.709], [5.741, 5.532, 14.978], [2.896, 9.662, 15.015], [1.12, 3.112, 16.233], [0.767, 0.521, 14.51], [6.988, 5.845, 18.414], [7.002, 1.914, 16.271], [5.627, 0.103, 14.139], [8.374, 6.079, 15.71], [0.613, 3.555, 17.574], [3.656, 2.587, 17.833], [0.524, 6.021, 13.298], [5.083, 6.264, 14.04], [9.763, 5.601, 13.59], [1.781, 4.335, 18.124], [4.073, 6.113, 13.119]]}, "structure_after_r2SCAN": {"cell_angstrom": [10.5, 10.5, 29.0], "elements": "O O O O Si O O Si Si Si O O Si O O O O Si Si O O O O O Si Si O Si O O O O O Si Si Si O Si Si Si Si O O O O O O Si O O O O O O O O O O Si Si Si O O Si O O Si O O O Si O O O O O Hf O O Hf O O O O Hf O O O O O O O Hf O Hf O Hf O O Hf O O Hf Hf Hf Hf O Hf Hf O O Hf O O Hf O O O O O O Hf Hf O Hf O O O O O Hf Hf Hf O O Hf O Hf O O Hf O O O Tm O O Tm O B O O O O B O B B O O O B O B", "tags": "10110100000110001001000101100101011111111000110110010101111011101001000121111222212212211111221112221112111221121212212121112112121222221221122211111111111111111111", "positions_angstrom": [[4.02, 6.988, 12.056], [8.428, 9.501, 7.507], [1.244, 2.392, 9.68], [3.078, 5.153, 13.103], [6.46, 1.243, 6.031], [5.591, 1.384, 16.289], [7.334, 5.438, 5.748], [0.918, 10.482, 6.545], [5.293, 10.36, 8.276], [8.407, 6.592, 6.206], [3.147, 2.494, 6.114], [0.485, 7.866, 9.93], [6.778, 7.913, 10.956], [2.041, 4.934, 6.084], [6.105, 4.55, 7.998], [6.341, 0.931, 7.623], [5.278, 0.108, 9.854], [0.314, 2.493, 8.358], [7.405, 8.448, 8.203], [2.365, 9.569, 10.194], [0.814, 1.424, 7.268], [8.409, 8.034, 5.376], [5.873, 8.886, 7.814], [4.735, 5.187, 10.233], [0.693, 5.272, 6.952], [5.444, 10.191, 12.605], [5.58, 1.284, 12.059], [3.574, 0.929, 6.159], [9.287, 2.164, 8.751], [5.123, 2.728, 9.788], [3.861, 0.274, 7.635], [3.936, 9.829, 12.232], [2.281, 0.068, 5.647], [0.942, 9.334, 9.394], [1.383, 9.504, 14.423], [1.553, 5.026, 12.485], [7.213, 6.454, 11.524], [1.448, 6.57, 9.707], [8.638, 2.523, 10.227], [7.579, 4.874, 11.884], [2.412, 9.939, 11.777], [7.872, 6.982, 7.698], [10.147, 10.115, 5.597], [5.003, 0.852, 5.361], [6.502, 9.074, 12.087], [2.986, 7.044, 9.6], [0.218, 3.897, 7.617], [5.858, 1.493, 10.466], [1.791, 0.986, 11.861], [9.927, 5.966, 6.181], [1.153, 6.205, 8.18], [5.426, 7.712, 10.091], [7.592, 0.254, 5.371], [1.514, 9.086, 12.82], [3.555, 4.084, 8.125], [7.432, 1.479, 10.32], [8.7, 6.707, 16.854], [8.062, 4.019, 10.536], [0.611, 1.388, 10.81], [6.264, 4.364, 6.366], [4.26, 6.711, 10.487], [0.065, 0.033, 10.049], [1.399, 5.44, 10.89], [4.898, 4.13, 9.038], [9.764, 2.112, 11.347], [6.743, 2.852, 5.916], [3.355, 4.049, 6.499], [8.963, 5.038, 12.714], [0.94, 9.397, 7.749], [4.732, 4.597, 5.811], [8.635, 9.6, 5.898], [7.74, 8.513, 9.8], [4.506, 9.381, 21.812], [5.341, 8.173, 16.01], [6.998, 6.0, 15.396], [5.795, 3.35, 19.28], [3.234, 4.137, 16.473], [7.274, 0.635, 23.572], [1.977, 9.379, 21.606], [0.734, 2.381, 23.194], [7.274, 7.637, 23.584], [9.782, 4.115, 17.641], [7.274, 4.13, 23.578], [4.831, 4.135, 23.62], [4.606, 9.926, 15.797], [4.831, 7.629, 23.623], [4.51, 2.383, 21.807], [5.8, 8.098, 19.045], [8.723, 0.509, 19.938], [8.713, 4.233, 20.024], [3.322, 4.295, 20.039], [7.43, 2.373, 15.176], [5.979, 2.382, 23.201], [9.753, 9.381, 21.815], [1.466, 2.336, 14.472], [2.049, 5.526, 15.741], [5.355, 1.622, 18.381], [4.832, 0.634, 23.623], [7.226, 5.89, 21.623], [5.978, 9.381, 23.204], [4.107, 5.465, 17.966], [8.554, 7.616, 19.888], [8.957, 5.82, 18.913], [0.729, 5.882, 23.197], [2.357, 2.542, 19.43], [7.629, 9.43, 19.506], [4.148, 10.255, 17.7], [3.391, 7.632, 22.092], [5.974, 5.882, 23.204], [7.678, 9.18, 17.537], [9.44, 5.794, 14.919], [8.638, 7.633, 22.105], [3.408, 7.574, 20.005], [7.224, 9.383, 21.619], [5.363, 5.179, 19.51], [4.508, 5.884, 21.804], [10.087, 4.135, 23.625], [7.384, 1.88, 17.606], [2.028, 7.635, 23.57], [5.912, 0.126, 19.593], [9.754, 5.885, 21.811], [2.289, 6.146, 19.097], [4.251, 9.373, 19.447], [3.368, 2.622, 14.818], [3.394, 4.133, 22.089], [0.585, 8.394, 15.262], [0.575, 2.279, 18.542], [1.981, 2.384, 21.606], [3.368, 0.801, 19.917], [2.028, 4.129, 23.563], [0.844, 6.872, 16.496], [3.396, 0.632, 22.089], [8.642, 4.134, 22.104], [10.088, 0.633, 23.623], [9.757, 2.385, 21.811], [0.733, 9.379, 23.196], [0.34, 6.454, 18.59], [8.645, 0.633, 22.101], [2.027, 0.63, 23.56], [2.321, 7.474, 17.567], [6.66, 7.557, 17.292], [1.978, 5.888, 21.61], [10.085, 7.63, 23.628], [7.23, 2.388, 21.617], [5.625, 2.595, 14.088], [5.17, 4.419, 15.485], [1.138, 3.525, 12.891], [8.952, 2.418, 19.01], [6.474, 4.06, 12.709], [5.735, 5.515, 14.92], [2.9, 9.646, 14.978], [1.058, 3.081, 16.228], [0.767, 0.505, 14.495], [6.918, 5.768, 18.406], [6.95, 1.872, 16.297], [5.628, 0.077, 14.141], [8.352, 6.078, 15.686], [0.553, 3.507, 17.569], [3.597, 2.536, 17.822], [0.541, 6.024, 13.279], [5.099, 6.25, 13.966], [9.78, 5.617, 13.59], [1.715, 4.277, 18.131], [4.059, 6.098, 13.087]]}, "notes_on_the_results": {"known_limit": "Where our DFT code holds a lanthanide's 4f shell in the core, it uses pslibrary's PAW files with an added f projector. That projector was set by agreement with VASP, so a repeat in VASP isn't wholly independent. "}, "run_times": ["melt and quench of 2 cells with the learned potential PET-MAD, 64 runs (164 atoms): 2,099 to 4,952 s each on 4 vCPUs (AMD EPYC, Intel Xeon).", "r²SCAN relaxation in our DFT code, 128 runs (164 atoms): 104 to 811 s each on 16 vCPUs (AMD EPYC, Intel Xeon).", "HSE06 single point in our DFT code, 4 runs (164 atoms): 453 to 1,046 s each on 16 vCPUs (AMD EPYC, Intel Xeon)."]}